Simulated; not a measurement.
{"formula": "CrN", "space_group": "Fm-3m", "property": "the formation energy and the cohesive energy", "method": {"name": "the RPA on formation and cohesion, starting from the crystal as relaxed in r²SCAN", "program": "VASP 6.6.1", "as_run": ["VASP calculated the energy by the RPA, with exact exchange, on r²SCAN's orbitals, for the structure that r²SCAN relaxed, and moved no atom."], "by_quantity": ["formation energy, cohesive energy: RPA"], "in_general": "Exact exchange plus correlation in the random-phase approximation (RPA), on r²SCAN's orbitals, for the relaxed crystal, its elements and most free atoms, without vibrations. It takes metals and magnets. In our tests it missed 41 measured formation enthalpies by 0.05 eV per atom on average, and r²SCAN by 0.07. Twelve light insulators' cohesive energies were 0.1 to 0.4 eV per atom below the measurements in Goldzak et al. (2022). VASP gives the exchange and correlation energies. In a second check, our DFT code repeats them for the crystal and most elements, but no free atom. Our own scripts combine and extrapolate runs with several cutoffs, k-meshes, boxes and frozen cores.", "caveats": ["In our tests on six magnetic compounds with O, S or F and no f element, VASP's RPA missed the measured formation enthalpies by 0.05 eV per atom on average (r²SCAN by 0.08), and bound NiO 0.12 too weakly.", "The error is judged from the changes with the k-mesh and from tests against a second program. The cohesive energy's error also has an allowance for the free atoms, which is largest, and partly a guess, for an open d shell. Both errors leave out the RPA's own error.", "The RPA's orbitals, r²SCAN's and not PBEsol's, were chosen here partly because they matched measured energies and volumes slightly better, in tests that may have included this crystal."]}, "notes": ["VASP calculated the energy by the RPA, with exact exchange, on r²SCAN's orbitals, for the structure that r²SCAN relaxed, and moved no atom.", "In our tests on six magnetic compounds with O, S or F and no f element, VASP's RPA missed the measured formation enthalpies by 0.05 eV per atom on average (r²SCAN by 0.08), and bound NiO 0.12 too weakly. Our DFT code's RPA bound NiO and MnO 0.03 and 0.09 more weakly than VASP's did, so a formation energy's error allows 0.03 eV for each μB.", "The error is judged from the changes with the k-mesh and from tests against a second program. The cohesive energy's error also has an allowance for the free atoms, which is largest, and partly a guess, for an open d shell. Both errors leave out the RPA's own error. The calculations went as far as 60 k-points for CrN."], "caution": "Some of these results are doubtful; see the notes after them.", "structure": {"cell": {"a": 4.142}, "sites": [["Cr", "4a", 0, 0, 0], ["N", "4b", 0.5, 0.5, 0.5]], "relaxed_in": "r²SCAN", "starting_structure": "a measured one from the Crystallography Open Database"}, "values": {"formation_energy_by_the_RPA_in_eV_per_atom": -0.63, "cohesive_energy_by_the_RPA_in_eV_per_atom": 4.83}, "notes_on_the_results": {"notes": ["Formation energy by the RPA: −0.63 ± 0.06 eV per atom, from antiferromagnetic bcc Cr (space group Im-3m) and N₂ molecules, whose energies were found beforehand. r²SCAN makes the moments of metallic Cr too large, so the magnetic part of its energy is the RPA's on PBEsol's orbitals, which in VASP lowers the metal's energy by 0.10 eV for each Cr atom. Solid Cr is as PBE relaxed it.", "r²SCAN itself gives a formation energy of −0.862 eV per atom. In our tests on six d metals' nitrides with a sound measurement, the RPA came within 0.03 eV per atom for TiN and Mo₂N and bound the others 0.05 to 0.20 too weakly, and r²SCAN missed by 0.01 to 0.19, on either side. In a wider test, of 13, the RPA on r²SCAN's orbitals missed by up to 0.39, and r²SCAN by up to 0.26.", "Cohesive energy by the RPA: 4.83 ± 0.08 eV per atom, from free atoms, without zero-point motion. For comparison, it gives 3.62 for antiferromagnetic bcc Cr and 4.77 for N₂ molecules, in eV per atom.", "r²SCAN itself gives a cohesive energy of 5.00 eV per atom. On the same structure as the RPA, exact exchange alone gives 0.8 eV per atom.", "CrN was run with spin, in the magnetic order that it was relaxed in, and r²SCAN's orbitals give it up to 2.5 μB on an atom."], "on_the_method": {"caveats": ["In our tests on six d metals' nitrides with a sound measurement, the RPA came within 0.03 eV per atom for TiN and Mo₂N and bound the others 0.05 to 0.20 too weakly, and r²SCAN missed by 0.01 to 0.19, on either side. In a wider test, of 13, the RPA on r²SCAN's orbitals missed by up to 0.39, and r²SCAN by up to 0.26."], "uncertainty_of_the_calculation": {"formation energy": "0.06 eV per atom", "cohesive energy": "0.08 eV per atom"}}}, "run_times": {"this_calculation": ["Choice of k-meshes: 1 s on 4 vCPUs (AMD EPYC).", "VASP, r²SCAN ground state, 2 runs (8 atoms, spin-polarised): 28 s (12 k-points) and 28 min (3,456 k-points) on 16 vCPUs (AMD EPYC).", "VASP, RPA@r²SCAN total energy with its ground state (8 atoms, 12 k-points, 540 eV cutoff, all bands, 360 eV response cutoff, spin-polarised): 51 min on 32 vCPUs (AMD EPYC).", "VASP, RPA@r²SCAN total energy at reduced cutoffs with its ground state, 2 runs (8 atoms, 400 eV cutoff, bands to 220 eV, 150 eV response cutoff, spin-polarised): 2.8 min (12 k-points) and 6.6 min (24 k-points) on 16 vCPUs (AMD EPYC).", "VASP, RPA@r²SCAN total energy at reduced cutoffs with its ground state (8 atoms, 60 k-points, 400 eV cutoff, bands to 220 eV, 150 eV response cutoff, spin-polarised): 24 min on 32 vCPUs (AMD EPYC).", "Together these used 50 vCPU-hours."]}}